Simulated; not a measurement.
{"material": "CuAl₂ on diamond(001)", "family": "contacts to diamond", "design": {"semiconductor": "diamond", "face": "(001)", "contact": "CuAl2", "termination": null}, "name": "CuAl₂ on diamond(001)", "semiconductor": "diamond", "semiconductor_face": "(001)", "contact": "CuAl2", "contact_structure": "relaxed from COD 9012196", "contact_space_group": "I4/mcm", "spin": "none, so any magnetic order is left out", "terminating_element": null, "segregated_element": null, "method": "Periodic cells of alternating semiconductor and contact, each with two interfaces and its own orientation of the contact, which takes the strain. The learned potential PET-MAD chose each cell's endings and arrangement. Our DFT code then relaxed all but the semiconductor's middle in r²SCAN (PAW, 480 eV). A barrier joins r²SCAN's Fermi level to the bulk's HSE06 band edges through the electrostatic potential in that middle, with spin–orbit coupling in the valence edge. It and the interface energy are means of the cell's two interfaces. The interface energy is against the bulk semiconductor and the strained contact, whose strain energy is the learned potential's, at the chemical potentials given, and against the pure element for any added atoms. A relaxation has settled once its forces are under 0.12 eV/Å and the next step promises under 0.03 eV, or once they are under 0.35 eV/Å and two steps have gained under 0.03 eV.", "check_against_measurements": {"summary": "This method failed its comparison with measurements on such contacts. Against published hole barriers of 38 contacts on bare or terminated diamond, it was 0.62 eV off (root mean square), and 0.31 eV too high on average. The difference between two contacts or terminations was 0.66 eV off, which ties with the 0.67 eV of predicting none. Compounds and interface energies are unchecked. That comparison came before terminated faces were made to keep their order, and a rerun of most of those cases was no better. The calculated gap is 5.30 eV, against a measured 5.47 (as quoted by Baumann and Nemanich, Journal of Applied Physics 83, 2072, 1998). So these values are this method's, and aren't known to be a real contact's.", "properties": {}}, "notes": ["every interface is clean and at 0 K; the search lets the outer 3 to 4 Å of each crystal mix, which for a reactive metal can take up most or all of the contact, as that may be only 11 Å thick", "the search is short and can miss the lowest arrangement, and the barriers have no image lowering or band bending", "the k-mesh is shifted to leave out the zone's centre, so states at a band's very edge aren't sampled; a negative barrier means that the Fermi level lies in the band, and its size is rough", "VASP supplied the band edges' small steps from the k-mesh to the true extrema, and the spin–orbit shift"], "caution": "Some of these results are doubtful; see the notes after them.", "electron_barrier_eV": 4.68, "hole_barrier_eV": 0.62, "hse06_band_gap_eV": 5.3, "interface_energy_J_per_m2": 3.68, "values_are": "means over the cells", "cells_without_a_result": 0, "barrier_standard_error_eV": 0.09, "barrier_standard_error_is": "from these cells' scatter", "chemical_potentials_against_the_elements_eV": {"C": 0.0, "Cu": -0.24, "Al": -0.12}, "cells": [{"contact_face": "(101)", "contact_strains_percent": [6.5, 3.3], "area_angstrom2": 50.7, "formula": "C153Al30Cu14", "electron_barrier_eV": 4.72, "hole_barrier_eV": 0.58, "interface_energy_J_per_m2": 3.7, "rough_electron_barriers_at_the_semiconductors_upper_and_lower_faces_from_the_field_in_its_middle_eV": [4.62, 4.82], "k_mesh": [6, 4, 1], "largest_force_eV_per_angstrom": 0.295, "relaxation_settled": true, "thickest_mixed_layer_angstrom": 0.1, "contact_atoms": 44, "contact_atoms_over_3.6_angstrom_from_the_semiconductors": 27, "structure_from_the_learned_potential": {"lattice_angstrom": [[-5.035, 0.0, 0.0], [-2.518, -10.071, 0.0], [2.436, -0.081, 30.716]], "species": ["Al", "Al", "Cu", "Cu", "Al", "Al", "Al", "Cu", "Cu", "Al", "Al", "Al", "Al", "C", "C", "C", "C", "C", "C", "C", "C", "C", "C", "C", "C", "C", "C", "C", "C", "C", "C", "C", "C", "C", "C", "C", "C", "C", "C", "C", "C", "C", "C", "C", "C", "C", "C", "C", "C", "C", "C", "C", "C", "C", "C", "C", "C", "C", "C", "C", "C", "C", "C", "C", "C", "C", "C", "C", "C", "C", "C", "C", "C", "C", "C", "C", "C", "C", "C", "C", "C", "C", "C", "C", "C", "C", "C", "C", "C", "C", "C", "C", "C", "C", "C", "C", "C", "C", "C", "C", "C", "C", "C", "C", "C", "C", "C", "C", "C", "C", "C", "C", "C", "C", "C", "C", "C", "C", "C", "C", "C", "C", "C", "C", "C", "C", "C", "C", "C", "C", "C", "C", "C", "C", "C", "C", "C", "C", "C", "C", "C", "C", "C", "C", "C", "C", "C", "C", "C", "C", "C", "C", "C", "C", "C", "C", "C", "C", "C", "C", "C", "C", "C", "C", "C", "C", "Al", "Al", "Al", "Al", "Al", "Cu", "Cu", "Al", "Cu", "Al", "Cu", "Al", "Al", "Al", "Al", "Cu", "Cu", "Al", "Al", "Al", "Al", "Cu", "Cu", "Al", "Al", "Al", "Al", "Cu", "Cu", "Al", "Al"], "cartesian_positions_angstrom": [[-4.487, -0.967, -12.116], [-5.746, -6.18, -12.078], [-5.545, -8.764, -11.685], [-4.552, -3.767, -11.617], [-2.03, -3.74, -11.645], [-2.97, -7.957, -11.386], [-4.071, -10.001, -9.926], [-4.085, 0.05, -9.924], [-6.067, -5.115, -9.908], [-3.524, -5.372, -9.848], [-5.68, -2.444, -9.815], [-3.176, -2.169, -9.785], [-5.307, -7.456, -9.566], [-3.755, -2.968, -7.97], [-1.23, -4.594, -7.964], [-1.228, -2.965, -7.938], [-3.745, -4.615, -7.956], [-6.32, -9.605, -7.952], [-3.836, -7.995, -7.935], [-3.808, -9.603, -7.939], [-6.301, -7.999, -7.924], [-2.541, -7.635, -7.176], [-2.535, -9.97, -7.149], [-5.012, -4.939, -7.142], [-2.498, -4.942, -7.14], [-5.057, -9.974, -7.14], [-5.011, -2.611, -7.131], [-2.496, -2.612, -7.14], [-5.056, -7.656, -7.085], [-5.032, -1.252, -6.314], [-2.523, -6.294, -6.336], [-2.515, -1.258, -6.319], [-5.038, -6.294, -6.312], [-2.539, -8.81, -6.144], [-5.014, -3.776, -6.139], [-2.5, -3.776, -6.14], [-5.054, -8.822, -6.114], [-3.773, -6.294, -5.398], [-1.26, -1.259, -5.39], [-3.773, -1.249, -5.39], [-6.302, -6.297, -5.399], [-3.786, -8.81, -5.285], [-3.764, -3.78, -5.291], [-6.313, -8.802, -5.288], [-1.243, -3.784, -5.299], [-3.779, -7.537, -4.449], [-1.26, -5.049, -4.454], [-3.772, -2.508, -4.453], [-3.774, -5.052, -4.452], [-3.783, 0.001, -4.448], [-6.298, -7.539, -4.445], [-1.257, -2.517, -4.455], [-1.255, -0.008, -4.447], [-5.036, -10.071, -3.561], [-5.036, -7.553, -3.561], [-5.036, -5.036, -3.561], [-2.518, -10.071, -3.561], [-2.518, -7.553, -3.561], [-2.518, -5.036, -3.561], [-2.518, -2.518, -3.561], [-5.036, -2.518, -3.561], [-5.036, -8.812, -2.67], [-5.036, -6.294, -2.67], [-5.036, -3.777, -2.67], [-2.518, -8.812, -2.67], [-2.518, -6.294, -2.67], [-2.518, -3.777, -2.67], [-2.518, -1.259, -2.67], [-5.036, -1.259, -2.67], [-1.259, -1.259, -1.78], [-3.777, -8.812, -1.78], [-3.777, -6.294, -1.78], [-3.777, -1.259, -1.78], [-6.294, -8.812, -1.78], [-6.294, -6.294, -1.78], [-1.259, -3.777, -1.78], [-3.777, -3.777, -1.78], [-3.777, -10.071, -0.89], [-3.777, -7.553, -0.89], [-3.777, -5.036, -0.89], [-3.777, 0.0, -0.89], [-6.294, -7.553, -0.89], [-6.294, -5.036, -0.89], [-1.259, -2.518, -0.89], [-3.777, -2.518, -0.89], [-5.036, -2.518, 0.0], [-2.518, -10.071, 0.0], [-2.518, -7.553, 0.0], [-2.518, -2.518, 0.0], [-5.036, -10.071, 0.0], [-5.036, -7.553, 0.0], [-5.036, -5.036, 0.0], [-2.518, -5.036, 0.0], [-5.036, -1.259, 0.89], [-2.518, -8.812, 0.89], [-2.518, -6.294, 0.89], [-2.518, -1.259, 0.89], [-5.036, -8.812, 0.89], [-5.036, -6.294, 0.89], [-5.036, -3.777, 0.89], [-2.518, -3.777, 0.89], [-3.777, -3.777, 1.78], [-3.777, -1.259, 1.78], [-6.294, -8.812, 1.78], [-1.259, -3.777, 1.78], [-1.259, -1.259, 1.78], [-3.777, -8.812, 1.78], [-3.777, -6.294, 1.78], [-6.294, -6.294, 1.78], [-3.777, -2.518, 2.67], [-6.294, -10.071, 2.67], [-6.294, -7.553, 2.67], [-1.259, -2.518, 2.67], [-3.777, -10.071, 2.67], [-3.777, -7.553, 2.67], [-3.777, -5.036, 2.67], [-1.259, -5.036, 2.67], [-2.518, -5.036, 3.561], [-2.518, -2.518, 3.561], [-5.036, -10.071, 3.561], [-5.036, -5.036, 3.561], [-5.036, -2.518, 3.561], [-2.518, -10.071, 3.561], [-2.518, -7.553, 3.561], [-5.036, -7.553, 3.561], [-2.51, -6.292, 4.45], [-5.043, -3.775, 4.45], [-5.032, -1.261, 4.446], [-5.043, -6.294, 4.448], [-2.52, -1.261, 4.449], [-5.042, -8.812, 4.449], [-2.511, -8.811, 4.45], [-2.516, -3.777, 4.451], [-3.776, -6.286, 5.289], [-3.776, -8.824, 5.304], [-3.781, -3.764, 5.315], [-1.256, -1.29, 5.332], [-3.779, -1.237, 5.344], [-1.261, -3.797, 5.372], [-6.295, -8.789, 5.378], [-6.292, -6.289, 5.388], [-3.779, -5.034, 6.153], [-3.772, -7.546, 6.133], [-1.26, -0.042, 6.163], [-3.772, -2.47, 6.198], [-1.259, -2.568, 6.266], [-6.3, -10.034, 6.261], [-6.298, -7.538, 6.312], [-6.3, -5.04, 6.319], [-2.461, 0.004, 7.12], [-4.933, -7.551, 7.114], [-0.068, -0.011, 7.138], [-2.614, -7.555, 7.143], [-2.612, -5.037, 7.142], [-4.939, -5.037, 7.15], [-2.554, -2.499, 7.16], [-4.995, -2.525, 7.163], [-4.621, -8.81, 7.914], [-2.985, -8.824, 7.946], [-2.939, -6.297, 7.956], [-4.575, -3.784, 7.96], [-2.93, -3.765, 7.973], [-5.121, -1.268, 7.993], [-2.448, -1.226, 7.992], [-4.578, -6.314, 8.014], [-5.171, -6.372, 9.485], [-3.816, -0.914, 9.516], [-5.462, -8.412, 9.659], [-2.1, -6.12, 9.728], [-1.28, -1.394, 9.743], [-4.868, -4.359, 9.844], [-2.305, -3.596, 9.925], [-2.764, -8.902, 9.958], [-4.074, -6.995, 11.292], [-4.458, -9.697, 11.566], [-3.371, -2.22, 11.654], [-3.202, -4.734, 11.78], [-6.986, -9.014, 12.216], [-5.885, -3.868, 12.262], [-1.966, -6.432, 13.208], [-0.686, -1.314, 13.152], [-3.17, -0.662, 13.534], [-4.533, -5.796, 13.484], [-4.456, -8.416, 13.801], [-3.203, -3.543, 14.024], [-7.047, -9.152, 15.02], [-5.77, -4.156, 15.066], [-4.472, -1.749, 15.352], [-5.716, -6.815, 15.347], [-1.942, -1.05, 15.721], [-3.227, -6.085, 15.724], [-4.407, -8.55, 16.769], [-3.198, -3.455, 16.777], [-5.791, -2.773, 17.188], [-6.946, -7.844, 17.174], [-4.46, -0.446, 17.52], [-5.882, -5.539, 17.484]]}, "structure_relaxed_in_r2scan": {"lattice_angstrom": [[-5.035, 0.0, 0.0], [-2.518, -10.071, 0.0], [2.383, -0.043, 30.802]], "species": ["Al", "Al", "Cu", "Cu", "Al", "Al", "Al", "Cu", "Cu", "Al", "Al", "Al", "Al", "C", "C", "C", "C", "C", "C", "C", "C", "C", "C", "C", "C", "C", "C", "C", "C", "C", "C", "C", "C", "C", "C", "C", "C", "C", "C", "C", "C", "C", "C", "C", "C", "C", "C", "C", "C", "C", "C", "C", "C", "C", "C", "C", "C", "C", "C", "C", "C", "C", "C", "C", "C", "C", "C", "C", "C", "C", "C", "C", "C", "C", "C", "C", "C", "C", "C", "C", "C", "C", "C", "C", "C", "C", "C", "C", "C", "C", "C", "C", "C", "C", "C", "C", "C", "C", "C", "C", "C", "C", "C", "C", "C", "C", "C", "C", "C", "C", "C", "C", "C", "C", "C", "C", "C", "C", "C", "C", "C", "C", "C", "C", "C", "C", "C", "C", "C", "C", "C", "C", "C", "C", "C", "C", "C", "C", "C", "C", "C", "C", "C", "C", "C", "C", "C", "C", "C", "C", "C", "C", "C", "C", "C", "C", "C", "C", "C", "C", "C", "C", "C", "C", "C", "C", "Al", "Al", "Al", "Al", "Al", "Cu", "Cu", "Al", "Cu", "Al", "Cu", "Al", "Al", "Al", "Al", "Cu", "Cu", "Al", "Al", "Al", "Al", "Cu", "Cu", "Al", "Al", "Al", "Al", "Cu", "Cu", "Al", "Al"], "cartesian_positions_angstrom": [[-4.418, -0.897, -12.128], [-5.608, -6.142, -12.092], [-5.493, -8.726, -11.75], [-4.508, -3.661, -11.628], [-2.001, -3.668, -11.644], [-2.896, -7.904, -11.348], [-4.034, -9.948, -9.942], [-4.029, 0.203, -9.928], [-6.027, -5.109, -9.913], [-3.481, -5.362, -9.833], [-5.672, -2.445, -9.763], [-3.18, -2.083, -9.73], [-5.237, -7.445, -9.529], [-3.759, -2.95, -7.959], [-1.235, -4.582, -7.947], [-1.234, -2.955, -7.926], [-3.752, -4.599, -7.961], [-6.322, -9.622, -7.921], [-3.829, -7.991, -7.942], [-3.81, -9.619, -7.942], [-6.309, -8.007, -7.935], [-2.539, -7.624, -7.178], [-2.545, -9.982, -7.142], [-5.014, -4.948, -7.146], [-2.503, -4.936, -7.146], [-5.054, -9.987, -7.131], [-5.014, -2.611, -7.121], [-2.497, -2.602, -7.129], [-5.055, -7.652, -7.087], [-5.036, -1.258, -6.323], [-2.518, -6.284, -6.341], [-2.517, -1.258, -6.318], [-5.038, -6.292, -6.316], [-2.538, -8.803, -6.151], [-5.016, -3.781, -6.138], [-2.504, -3.775, -6.139], [-5.053, -8.82, -6.122], [-3.774, -6.292, -5.399], [-1.257, -1.258, -5.394], [-3.779, -1.258, -5.394], [-6.299, -6.293, -5.395], [-3.786, -8.815, -5.294], [-3.765, -3.78, -5.286], [-6.309, -8.809, -5.294], [-1.247, -3.775, -5.292], [-3.778, -7.545, -4.454], [-1.259, -5.042, -4.45], [-3.774, -2.506, -4.448], [-3.772, -5.049, -4.448], [-3.784, -0.007, -4.452], [-6.298, -7.544, -4.45], [-1.258, -2.506, -4.449], [-1.257, -0.009, -4.451], [-5.036, -10.071, -3.561], [-5.036, -7.553, -3.561], [-5.036, -5.036, -3.561], [-2.518, -10.071, -3.561], [-2.518, -7.553, -3.561], [-2.518, -5.036, -3.561], [-2.518, -2.518, -3.561], [-5.036, -2.518, -3.561], [-5.036, -8.812, -2.67], [-5.036, -6.294, -2.67], [-5.036, -3.777, -2.67], [-2.518, -8.812, -2.67], [-2.518, -6.294, -2.67], [-2.518, -3.777, -2.67], [-2.518, -1.259, -2.67], [-5.036, -1.259, -2.67], [-1.259, -1.259, -1.78], [-3.777, -8.812, -1.78], [-3.777, -6.294, -1.78], [-3.777, -1.259, -1.78], [-6.294, -8.812, -1.78], [-6.294, -6.294, -1.78], [-1.259, -3.777, -1.78], [-3.777, -3.777, -1.78], [-3.777, -10.071, -0.89], [-3.777, -7.553, -0.89], [-3.777, -5.036, -0.89], [-3.777, 0.0, -0.89], [-6.294, -7.553, -0.89], [-6.294, -5.036, -0.89], [-1.259, -2.518, -0.89], [-3.777, -2.518, -0.89], [-5.036, -2.518, 0.0], [-2.518, -10.071, 0.0], [-2.518, -7.553, 0.0], [-2.518, -2.518, 0.0], [-5.036, -10.071, 0.0], [-5.036, -7.553, 0.0], [-5.036, -5.036, 0.0], [-2.518, -5.036, 0.0], [-5.036, -1.259, 0.89], [-2.518, -8.812, 0.89], [-2.518, -6.294, 0.89], [-2.518, -1.259, 0.89], [-5.036, -8.812, 0.89], [-5.036, -6.294, 0.89], [-5.036, -3.777, 0.89], [-2.518, -3.777, 0.89], [-3.777, -3.777, 1.78], [-3.777, -1.259, 1.78], [-6.294, -8.812, 1.78], [-1.259, -3.777, 1.78], [-1.259, -1.259, 1.78], [-3.777, -8.812, 1.78], [-3.777, -6.294, 1.78], [-6.294, -6.294, 1.78], [-3.777, -2.518, 2.67], [-6.294, -10.071, 2.67], [-6.294, -7.553, 2.67], [-1.259, -2.518, 2.67], [-3.777, -10.071, 2.67], [-3.777, -7.553, 2.67], [-3.777, -5.036, 2.67], [-1.259, -5.036, 2.67], [-2.518, -5.036, 3.561], [-2.518, -2.518, 3.561], [-5.036, -10.071, 3.561], [-5.036, -5.036, 3.561], [-5.036, -2.518, 3.561], [-2.518, -10.071, 3.561], [-2.518, -7.553, 3.561], [-5.036, -7.553, 3.561], [-2.506, -6.294, 4.45], [-5.037, -3.777, 4.455], [-5.032, -1.263, 4.451], [-5.047, -6.294, 4.453], [-2.519, -1.26, 4.452], [-5.047, -8.812, 4.452], [-2.513, -8.81, 4.449], [-2.517, -3.778, 4.457], [-3.772, -6.291, 5.293], [-3.776, -8.821, 5.296], [-3.779, -3.757, 5.331], [-1.255, -1.286, 5.33], [-3.778, -1.232, 5.356], [-1.258, -3.807, 5.366], [-6.302, -8.806, 5.388], [-6.296, -6.297, 5.398], [-3.783, -5.037, 6.154], [-3.773, -7.551, 6.14], [-1.262, -0.024, 6.149], [-3.781, -2.45, 6.233], [-1.255, -2.585, 6.247], [-6.3, -10.055, 6.296], [-6.3, -7.55, 6.316], [-6.296, -5.05, 6.326], [-2.435, 0.006, 7.109], [-4.944, -7.552, 7.11], [-0.092, -0.006, 7.142], [-2.606, -7.551, 7.148], [-2.61, -5.037, 7.137], [-4.945, -5.042, 7.145], [-2.519, -2.511, 7.145], [-5.031, -2.527, 7.164], [-4.619, -8.815, 7.916], [-2.971, -8.815, 7.946], [-2.96, -6.296, 7.953], [-4.588, -3.781, 7.962], [-2.927, -3.765, 7.961], [-5.35, -1.272, 7.979], [-2.236, -1.239, 7.957], [-4.603, -6.318, 7.986], [-5.192, -6.391, 9.467], [-3.742, -0.982, 9.363], [-5.546, -8.399, 9.622], [-2.123, -6.09, 9.726], [-1.159, -1.426, 10.008], [-4.921, -4.368, 9.824], [-2.328, -3.598, 9.931], [-2.839, -8.904, 9.965], [-4.144, -6.966, 11.273], [-4.554, -9.649, 11.598], [-3.607, -2.182, 11.602], [-3.327, -4.685, 11.789], [-7.03, -8.965, 12.242], [-5.983, -3.824, 12.21], [-2.057, -6.351, 13.243], [-0.752, -1.28, 13.197], [-3.217, -0.656, 13.54], [-4.594, -5.773, 13.498], [-4.49, -8.385, 13.838], [-3.246, -3.442, 14.003], [-7.025, -9.11, 15.069], [-5.78, -4.053, 15.064], [-4.491, -1.676, 15.401], [-5.757, -6.738, 15.37], [-1.98, -0.996, 15.748], [-3.266, -5.993, 15.762], [-4.406, -8.457, 16.842], [-3.223, -3.382, 16.835], [-5.804, -2.714, 17.23], [-6.911, -7.753, 17.234], [-4.436, -0.367, 17.572], [-5.832, -5.425, 17.496]]}}, {"contact_face": "(310)", "contact_strains_percent": [6.2, 4.9], "area_angstrom2": 50.7, "formula": "C162Al28Cu14", "electron_barrier_eV": 4.85, "hole_barrier_eV": 0.45, "interface_energy_J_per_m2": 3.74, "k_mesh": [6, 4, 1], "largest_force_eV_per_angstrom": 0.315, "relaxation_settled": true, "thickest_mixed_layer_angstrom": 0.2, "contact_atoms": 42, "contact_atoms_over_3.6_angstrom_from_the_semiconductors": 26, "structure_from_the_learned_potential": {"lattice_angstrom": [[-5.035, 0.0, 0.0], [-2.518, -10.071, 0.0], [-0.532, 0.534, 31.096]], "species": ["Al", "Al", "Cu", "Cu", "Al", "Al", "Al", "Al", "Cu", "Al", "Cu", "C", "Al", "C", "C", "C", "C", "C", "C", "C", "C", "C", "C", "C", "C", "C", "C", "C", "C", "C", "C", "C", "C", "C", "C", "C", "C", "C", "C", "C", "C", "C", "C", "C", "C", "C", "C", "C", "C", "C", "C", "C", "C", "C", "C", "C", "C", "C", "C", "C", "C", "C", "C", "C", "C", "C", "C", "C", "C", "C", "C", "C", "C", "C", "C", "C", "C", "C", "C", "C", "C", "C", "C", "C", "C", "C", "C", "C", "C", "C", "C", "C", "C", "C", "C", "C", "C", "C", "C", "C", "C", "C", "C", "C", "C", "C", "C", "C", "C", "C", "C", "C", "C", "C", "C", "C", "C", "C", "C", "C", "C", "C", "C", "C", "C", "C", "C", "C", "C", "C", "C", "C", "C", "C", "C", "C", "C", "C", "C", "C", "C", "C", "C", "C", "C", "C", "C", "C", "C", "C", "C", "C", "C", "C", "C", "C", "C", "C", "C", "C", "C", "C", "C", "C", "C", "C", "C", "C", "C", "C", "C", "C", "C", "Al", "C", "Cu", "Al", "Cu", "Al", "Al", "Al", "Al", "Cu", "Cu", "Al", "Al", "Al", "Al", "Cu", "Cu", "Al", "Al", "Al", "Al", "Cu", "Cu", "Al", "Al", "Al", "Al", "Cu", "Cu", "Al", "Al"], "cartesian_positions_angstrom": [[-1.981, -6.758, -13.711], [-4.891, -0.407, -13.684], [-1.149, -2.558, -13.149], [-3.663, -2.59, -13.148], [-4.752, -4.943, -13.081], [-4.402, -8.226, -12.953], [-2.473, -0.841, -11.746], [-2.358, -4.156, -11.689], [-3.14, -6.475, -11.597], [-7.143, -8.806, -11.579], [-5.615, -6.69, -11.483], [-5.165, -8.903, -11.268], [-4.972, -2.524, -11.041], [-5.037, -9.295, -9.784], [-5.04, -5.767, -9.756], [-2.529, -9.316, -9.737], [-2.522, -5.801, -9.729], [-2.518, -0.88, -9.715], [-5.035, -0.933, -9.696], [-5.031, -4.122, -9.699], [-2.502, -4.178, -9.689], [-3.774, -8.929, -8.949], [-6.292, -6.176, -8.943], [-3.785, -6.17, -8.946], [-6.302, -8.944, -8.932], [-1.273, -1.194, -8.884], [-3.768, -1.191, -8.874], [-3.768, -3.844, -8.882], [-1.254, -3.849, -8.867], [-3.78, -7.548, -8.131], [-6.287, -7.556, -8.136], [-1.267, -2.518, -8.048], [-3.765, -2.523, -8.046], [-1.264, -0.002, -7.919], [-3.775, -5.024, -7.909], [-3.768, -0.002, -7.904], [-1.255, -5.031, -7.902], [-2.512, -7.543, -7.204], [-5.034, -7.548, -7.19], [-5.038, -2.512, -7.141], [-2.517, -2.516, -7.127], [-2.521, -10.056, -7.064], [-5.034, -5.036, -7.056], [-2.516, -5.039, -7.059], [-2.511, -0.0, -7.055], [-5.034, -6.312, -6.229], [-2.522, -6.311, -6.233], [-2.514, -8.779, -6.239], [-5.034, -1.261, -6.223], [-5.034, -8.794, -6.233], [-5.039, -3.761, -6.215], [-2.512, -1.267, -6.208], [-2.518, -3.77, -6.212], [-3.778, -6.307, -5.34], [-6.297, -6.311, -5.341], [-1.26, -3.762, -5.327], [-3.769, -8.792, -5.341], [-1.252, -1.268, -5.33], [-3.776, -1.266, -5.33], [-6.295, -8.794, -5.345], [-3.778, -3.763, -5.33], [-1.259, 0.001, -4.452], [-6.293, -5.033, -4.451], [-6.295, -10.065, -4.452], [-3.778, -5.034, -4.451], [-3.777, -7.545, -4.443], [-6.294, -7.555, -4.446], [-3.777, -2.516, -4.44], [-1.258, -2.515, -4.438], [-5.036, -10.071, -3.561], [-5.036, -7.553, -3.561], [-5.036, -5.036, -3.561], [-2.518, -10.071, -3.561], [-2.518, -7.553, -3.561], [-2.518, -5.036, -3.561], [-2.518, -2.518, -3.561], [-5.036, -2.518, -3.561], [-5.036, -8.812, -2.67], [-5.036, -6.294, -2.67], [-5.036, -3.777, -2.67], [-2.518, -8.812, -2.67], [-2.518, -6.294, -2.67], [-2.518, -3.777, -2.67], [-2.518, -1.259, -2.67], [-5.036, -1.259, -2.67], [-1.259, -1.259, -1.78], [-3.777, -8.812, -1.78], [-3.777, -6.294, -1.78], [-3.777, -1.259, -1.78], [-6.294, -8.812, -1.78], [-6.294, -6.294, -1.78], [-1.259, -3.777, -1.78], [-3.777, -3.777, -1.78], [-3.777, -10.071, -0.89], [-3.777, -7.553, -0.89], [-3.777, -5.036, -0.89], [-3.777, 0.0, -0.89], [-6.294, -7.553, -0.89], [-6.294, -5.036, -0.89], [-1.259, -2.518, -0.89], [-3.777, -2.518, -0.89], [-5.036, -2.518, 0.0], [-2.518, -10.071, 0.0], [-2.518, -7.553, 0.0], [-2.518, -2.518, 0.0], [-5.036, -10.071, 0.0], [-5.036, -7.553, 0.0], [-5.036, -5.036, 0.0], [-2.518, -5.036, 0.0], [-5.036, -1.259, 0.89], [-2.518, -8.812, 0.89], [-2.518, -6.294, 0.89], [-2.518, -1.259, 0.89], [-5.036, -8.812, 0.89], [-5.036, -6.294, 0.89], [-5.036, -3.777, 0.89], [-2.518, -3.777, 0.89], [-3.777, -3.777, 1.78], [-3.777, -1.259, 1.78], [-6.294, -8.812, 1.78], [-1.259, -3.777, 1.78], [-1.259, -1.259, 1.78], [-3.777, -8.812, 1.78], [-3.777, -6.294, 1.78], [-6.294, -6.294, 1.78], [-3.777, -2.518, 2.67], [-6.294, -10.071, 2.67], [-6.294, -7.553, 2.67], [-1.259, -2.518, 2.67], [-3.777, -10.071, 2.67], [-3.777, -7.553, 2.67], [-3.777, -5.036, 2.67], [-1.259, -5.036, 2.67], [-2.518, -5.036, 3.561], [-2.518, -2.518, 3.561], [-5.036, -10.071, 3.561], [-5.036, -5.036, 3.561], [-5.036, -2.518, 3.561], [-2.518, -10.071, 3.561], [-2.518, -7.553, 3.561], [-5.036, -7.553, 3.561], [-2.515, -3.773, 4.403], [-2.527, -8.816, 4.405], [-5.033, -3.774, 4.401], [-5.048, -8.812, 4.408], [-2.518, -6.291, 4.483], [-5.036, -6.298, 4.486], [-2.517, -1.261, 4.524], [-5.028, -1.262, 4.524], [-3.772, -3.779, 5.244], [-1.256, -3.776, 5.25], [-3.78, -8.813, 5.259], [-6.312, -8.81, 5.253], [-3.775, -6.289, 5.395], [-6.304, -6.3, 5.402], [-1.249, -1.26, 5.466], [-3.771, -1.261, 5.456], [-3.784, -4.96, 6.211], [-3.77, -7.62, 6.229], [-1.262, -4.957, 6.219], [-6.305, -7.629, 6.224], [-6.291, -9.952, 6.262], [-3.784, -9.954, 6.286], [-3.777, -2.629, 6.282], [-1.248, -2.635, 6.283], [-2.532, -4.634, 7.03], [-5.036, -4.693, 7.053], [-5.044, -7.89, 7.052], [-2.517, -7.944, 7.06], [-2.508, -3.004, 7.077], [-5.032, -9.58, 7.076], [-5.028, -3.042, 7.096], [-2.519, -9.6, 7.127], [-5.092, -6.297, 8.396], [-7.415, -9.985, 8.614], [-4.455, -2.118, 8.815], [-5.441, -10.074, 8.924], [-1.899, -2.345, 8.944], [-2.673, -4.666, 9.034], [-2.561, -7.972, 9.093], [-0.629, -0.591, 10.295], [-5.301, -3.873, 10.415], [-6.401, -6.221, 10.494], [-3.881, -6.245, 10.5], [-5.177, -8.401, 11.027], [-3.048, -2.041, 11.058], [-2.69, -4.59, 12.047], [-2.694, -7.834, 12.191], [-4.125, -0.108, 12.332], [-1.593, -0.133, 12.492], [-5.403, -2.397, 12.75], [-5.218, -5.886, 12.74], [-5.344, -8.462, 13.854], [-2.882, -1.835, 13.943], [-1.518, -4.14, 14.248], [-4.041, -4.125, 14.189], [-2.678, -6.432, 14.494], [-2.736, -9.878, 14.591], [-5.377, -2.384, 15.702], [-5.193, -5.876, 15.677], [-3.961, -8.134, 15.948], [-6.466, -8.162, 16.112], [-2.874, -0.443, 16.251], [-2.865, -3.673, 16.387]]}, "structure_relaxed_in_r2scan": {"lattice_angstrom": [[-5.035, 0.0, 0.0], [-2.518, -10.071, 0.0], [-0.578, 0.563, 31.142]], "species": ["Al", "Al", "Cu", "Cu", "Al", "Al", "Al", "Al", "Cu", "Al", "Cu", "C", "Al", "C", "C", "C", "C", "C", "C", "C", "C", "C", "C", "C", "C", "C", "C", "C", "C", "C", "C", "C", "C", "C", "C", "C", "C", "C", "C", "C", "C", "C", "C", "C", "C", "C", "C", "C", "C", "C", "C", "C", "C", "C", "C", "C", "C", "C", "C", "C", "C", "C", "C", "C", "C", "C", "C", "C", "C", "C", "C", "C", "C", "C", "C", "C", "C", "C", "C", "C", "C", "C", "C", "C", "C", "C", "C", "C", "C", "C", "C", "C", "C", "C", "C", "C", "C", "C", "C", "C", "C", "C", "C", "C", "C", "C", "C", "C", "C", "C", "C", "C", "C", "C", "C", "C", "C", "C", "C", "C", "C", "C", "C", "C", "C", "C", "C", "C", "C", "C", "C", "C", "C", "C", "C", "C", "C", "C", "C", "C", "C", "C", "C", "C", "C", "C", "C", "C", "C", "C", "C", "C", "C", "C", "C", "C", "C", "C", "C", "C", "C", "C", "C", "C", "C", "C", "C", "C", "C", "C", "C", "C", "C", "Al", "C", "Cu", "Al", "Cu", "Al", "Al", "Al", "Al", "Cu", "Cu", "Al", "Al", "Al", "Al", "Cu", "Cu", "Al", "Al", "Al", "Al", "Cu", "Cu", "Al", "Al", "Al", "Al", "Cu", "Cu", "Al", "Al"], "cartesian_positions_angstrom": [[-2.053, -6.867, -13.728], [-4.868, -0.465, -13.694], [-1.118, -2.613, -13.248], [-3.625, -2.635, -13.222], [-4.792, -4.913, -13.081], [-4.404, -8.271, -12.96], [-2.457, -0.92, -11.731], [-2.346, -4.125, -11.676], [-3.141, -6.516, -11.559], [-7.14, -8.861, -11.604], [-5.632, -6.669, -11.501], [-5.17, -8.929, -11.279], [-4.958, -2.532, -11.064], [-5.039, -9.283, -9.788], [-5.043, -5.77, -9.767], [-2.524, -9.294, -9.749], [-2.534, -5.807, -9.739], [-2.508, -0.881, -9.717], [-5.03, -0.929, -9.717], [-5.033, -4.116, -9.716], [-2.508, -4.164, -9.705], [-3.773, -8.923, -8.959], [-6.299, -6.184, -8.96], [-3.793, -6.178, -8.951], [-6.299, -8.933, -8.937], [-1.262, -1.195, -8.889], [-3.761, -1.194, -8.89], [-3.768, -3.843, -8.884], [-1.258, -3.843, -8.879], [-3.785, -7.55, -8.151], [-6.292, -7.555, -8.153], [-1.262, -2.52, -8.068], [-3.767, -2.52, -8.071], [-1.262, -0.002, -7.931], [-3.781, -5.025, -7.918], [-3.771, -0.006, -7.925], [-1.259, -5.024, -7.918], [-2.518, -7.554, -7.217], [-5.041, -7.559, -7.208], [-5.032, -2.513, -7.155], [-2.516, -2.514, -7.15], [-2.518, -10.066, -7.08], [-5.037, -5.039, -7.072], [-2.52, -5.045, -7.072], [-2.515, 0.003, -7.072], [-5.035, -6.314, -6.246], [-2.518, -6.32, -6.248], [-2.519, -8.793, -6.246], [-5.034, -1.263, -6.228], [-5.034, -8.796, -6.238], [-5.036, -3.764, -6.226], [-2.517, -1.267, -6.221], [-2.518, -3.768, -6.227], [-3.775, -6.311, -5.352], [-6.295, -6.312, -5.354], [-1.259, -3.767, -5.34], [-3.774, -8.792, -5.346], [-1.256, -1.274, -5.338], [-3.778, -1.271, -5.336], [-6.297, -8.789, -5.348], [-3.777, -3.765, -5.341], [-1.259, -0.0, -4.459], [-6.295, -5.039, -4.458], [-6.294, -10.068, -4.459], [-3.776, -5.036, -4.458], [-3.776, -7.549, -4.449], [-6.294, -7.548, -4.448], [-3.777, -2.52, -4.442], [-1.259, -2.521, -4.443], [-5.036, -10.071, -3.561], [-5.036, -7.553, -3.561], [-5.036, -5.036, -3.561], [-2.518, -10.071, -3.561], [-2.518, -7.553, -3.561], [-2.518, -5.036, -3.561], [-2.518, -2.518, -3.561], [-5.036, -2.518, -3.561], [-5.036, -8.812, -2.67], [-5.036, -6.294, -2.67], [-5.036, -3.777, -2.67], [-2.518, -8.812, -2.67], [-2.518, -6.294, -2.67], [-2.518, -3.777, -2.67], [-2.518, -1.259, -2.67], [-5.036, -1.259, -2.67], [-1.259, -1.259, -1.78], [-3.777, -8.812, -1.78], [-3.777, -6.294, -1.78], [-3.777, -1.259, -1.78], [-6.294, -8.812, -1.78], [-6.294, -6.294, -1.78], [-1.259, -3.777, -1.78], [-3.777, -3.777, -1.78], [-3.777, -10.071, -0.89], [-3.777, -7.553, -0.89], [-3.777, -5.036, -0.89], [-3.777, 0.0, -0.89], [-6.294, -7.553, -0.89], [-6.294, -5.036, -0.89], [-1.259, -2.518, -0.89], [-3.777, -2.518, -0.89], [-5.036, -2.518, 0.0], [-2.518, -10.071, 0.0], [-2.518, -7.553, 0.0], [-2.518, -2.518, 0.0], [-5.036, -10.071, 0.0], [-5.036, -7.553, 0.0], [-5.036, -5.036, 0.0], [-2.518, -5.036, 0.0], [-5.036, -1.259, 0.89], [-2.518, -8.812, 0.89], [-2.518, -6.294, 0.89], [-2.518, -1.259, 0.89], [-5.036, -8.812, 0.89], [-5.036, -6.294, 0.89], [-5.036, -3.777, 0.89], [-2.518, -3.777, 0.89], [-3.777, -3.777, 1.78], [-3.777, -1.259, 1.78], [-6.294, -8.812, 1.78], [-1.259, -3.777, 1.78], [-1.259, -1.259, 1.78], [-3.777, -8.812, 1.78], [-3.777, -6.294, 1.78], [-6.294, -6.294, 1.78], [-3.777, -2.518, 2.67], [-6.294, -10.071, 2.67], [-6.294, -7.553, 2.67], [-1.259, -2.518, 2.67], [-3.777, -10.071, 2.67], [-3.777, -7.553, 2.67], [-3.777, -5.036, 2.67], [-1.259, -5.036, 2.67], [-2.518, -5.036, 3.561], [-2.518, -2.518, 3.561], [-5.036, -10.071, 3.561], [-5.036, -5.036, 3.561], [-5.036, -2.518, 3.561], [-2.518, -10.071, 3.561], [-2.518, -7.553, 3.561], [-5.036, -7.553, 3.561], [-2.516, -3.771, 4.404], [-2.52, -8.812, 4.404], [-5.033, -3.773, 4.404], [-5.035, -8.815, 4.406], [-2.52, -6.298, 4.479], [-5.038, -6.294, 4.485], [-2.515, -1.262, 4.517], [-5.037, -1.257, 4.516], [-3.776, -3.782, 5.25], [-1.254, -3.785, 5.25], [-3.773, -8.81, 5.258], [-6.3, -8.808, 5.252], [-3.773, -6.296, 5.397], [-6.305, -6.292, 5.397], [-1.256, -1.261, 5.459], [-3.777, -1.257, 5.455], [-3.778, -4.968, 6.206], [-3.775, -7.62, 6.218], [-1.265, -4.97, 6.211], [-6.306, -7.619, 6.219], [-6.289, -9.955, 6.257], [-3.782, -9.963, 6.279], [-3.772, -2.621, 6.282], [-1.242, -2.626, 6.272], [-2.525, -4.644, 7.031], [-5.039, -4.69, 7.044], [-5.038, -7.888, 7.048], [-2.528, -7.934, 7.042], [-2.502, -2.998, 7.06], [-5.029, -9.597, 7.072], [-5.028, -3.035, 7.09], [-2.515, -9.606, 7.108], [-5.114, -6.279, 8.389], [-7.422, -9.958, 8.601], [-4.435, -2.142, 8.824], [-5.45, -10.022, 8.927], [-1.89, -2.293, 8.878], [-2.691, -4.685, 9.004], [-2.58, -7.895, 9.056], [-0.63, -0.543, 10.284], [-5.281, -3.899, 10.406], [-6.446, -6.178, 10.546], [-3.917, -6.201, 10.573], [-5.201, -8.349, 11.016], [-2.978, -1.948, 11.05], [-2.698, -4.515, 12.033], [-2.715, -7.799, 12.192], [-4.137, -0.068, 12.324], [-1.598, -0.1, 12.509], [-5.408, -2.381, 12.734], [-5.26, -5.85, 12.757], [-5.374, -8.456, 13.873], [-2.893, -1.809, 13.942], [-1.554, -4.141, 14.282], [-4.059, -4.111, 14.186], [-2.719, -6.444, 14.524], [-2.754, -9.867, 14.592], [-5.388, -2.401, 15.709], [-5.239, -5.871, 15.733], [-4.014, -8.152, 15.957], [-6.509, -8.184, 16.142], [-2.897, -0.453, 16.273], [-2.915, -3.737, 16.435]]}}, {"contact_face": "(001)", "contact_strains_percent": [-6.1, -6.2], "area_angstrom2": 31.7, "formula": "C101Al24Cu10", "electron_barrier_eV": 4.43, "hole_barrier_eV": 0.87, "interface_energy_J_per_m2": 3.51, "rough_electron_barriers_at_the_semiconductors_upper_and_lower_faces_from_the_field_in_its_middle_eV": [4.66, 4.2], "k_mesh": [6, 6, 1], "largest_force_eV_per_angstrom": 0.262, "relaxation_settled": true, "thickest_mixed_layer_angstrom": 0.0, "contact_atoms": 34, "contact_atoms_over_3.6_angstrom_from_the_semiconductors": 22, "structure_from_the_learned_potential": {"lattice_angstrom": [[2.518, 5.035, 0.0], [-5.035, 2.518, 0.0], [-1.234, -2.504, 33.933]], "species": ["Al", "Al", "Al", "Al", "Cu", "Cu", "Al", "Al", "Al", "Al", "C", "C", "C", "C", "C", "C", "C", "C", "C", "C", "C", "C", "C", "C", "C", "C", "C", "C", "C", "C", "C", "C", "C", "C", "C", "C", "C", "C", "C", "C", "C", "C", "C", "C", "C", "C", "C", "C", "C", "C", "C", "C", "C", "C", "C", "C", "C", "C", "C", "C", "C", "C", "C", "C", "C", "C", "C", "C", "C", "C", "C", "C", "C", "C", "C", "C", "C", "C", "C", "C", "C", "C", "C", "C", "C", "C", "C", "C", "C", "C", "C", "C", "C", "C", "C", "C", "C", "C", "C", "C", "C", "C", "C", "C", "C", "C", "C", "C", "C", "C", "C", "Al", "Al", "Al", "Al", "Cu", "Cu", "Al", "Al", "Al", "Al", "Cu", "Cu", "Al", "Al", "Al", "Al", "Cu", "Cu", "Al", "Al", "Al", "Al", "Cu", "Cu"], "cartesian_positions_angstrom": [[-2.608, 7.091, -12.732], [-2.468, 2.939, -12.733], [-0.455, 5.056, -12.723], [0.428, 2.443, -12.703], [-1.282, 1.234, -11.377], [-2.525, 5.017, -11.367], [-1.882, 3.004, -9.917], [1.863, 4.518, -9.906], [-0.759, 5.584, -9.81], [0.744, 1.951, -9.808], [-3.787, 2.51, -9.315], [1.243, 2.902, -7.982], [-1.246, 4.651, -7.983], [1.274, 4.582, -7.973], [-1.27, 2.965, -7.975], [-3.777, 2.515, -7.936], [-2.521, 5.032, -7.152], [-2.511, 2.587, -7.137], [-0.021, 2.613, -7.136], [-2.523, 7.483, -7.136], [0.021, 4.932, -7.143], [0.04, 6.276, -6.29], [-0.021, 1.27, -6.284], [-2.57, 3.803, -6.204], [-2.461, 6.265, -6.204], [0.004, 3.776, -6.152], [-1.252, 1.254, -5.367], [-3.798, 3.788, -5.345], [-1.224, 6.284, -5.351], [-1.27, 3.785, -5.319], [1.276, 3.768, -5.312], [-1.264, 2.516, -4.455], [1.266, 5.035, -4.447], [-3.776, 2.517, -4.462], [-1.254, 5.038, -4.442], [1.251, 2.515, -4.439], [0.0, 5.036, -3.561], [-2.518, 2.518, -3.561], [-2.518, 5.036, -3.561], [0.0, 0.0, -3.561], [0.0, 2.518, -3.561], [0.0, 6.294, -2.67], [-2.518, 3.777, -2.67], [-2.518, 6.294, -2.67], [0.0, 1.259, -2.67], [0.0, 3.777, -2.67], [1.259, 3.777, -1.78], [-1.259, 1.259, -1.78], [-1.259, 3.777, -1.78], [-1.259, 6.294, -1.78], [-3.777, 3.777, -1.78], [1.259, 5.036, -0.89], [-1.259, 2.518, -0.89], [-1.259, 5.036, -0.89], [-3.777, 2.518, -0.89], [1.259, 2.518, -0.89], [-2.518, 5.036, 0.0], [0.0, 0.0, 0.0], [0.0, 2.518, 0.0], [0.0, 5.036, 0.0], [-2.518, 2.518, 0.0], [-2.518, 6.294, 0.89], [0.0, 1.259, 0.89], [0.0, 3.777, 0.89], [-2.518, 1.259, 0.89], [-2.518, 3.777, 0.89], [-1.259, 3.777, 1.78], [-1.259, 6.294, 1.78], [-3.777, 3.777, 1.78], [1.259, 3.777, 1.78], [-1.259, 1.259, 1.78], [-1.259, 5.036, 2.67], [-3.777, 2.518, 2.67], [1.259, 2.518, 2.67], [1.259, 5.036, 2.67], [-1.259, 2.518, 2.67], [0.0, 2.518, 3.561], [0.0, 5.036, 3.561], [-2.518, 2.518, 3.561], [-2.518, 5.036, 3.561], [0.0, 0.0, 3.561], [0.001, 3.776, 4.444], [-2.507, 6.293, 4.448], [-2.524, 3.776, 4.452], [-2.52, 1.261, 4.453], [-0.012, 1.258, 4.451], [1.265, 3.785, 5.326], [-1.261, 3.767, 5.328], [-1.247, 6.296, 5.35], [-3.795, 3.784, 5.338], [-1.265, 1.257, 5.346], [1.231, 2.528, 6.198], [-1.238, 5.025, 6.201], [1.29, 5.038, 6.241], [-1.293, 2.514, 6.241], [-3.783, 2.526, 6.264], [-2.525, 5.041, 7.011], [0.07, 5.032, 7.102], [-0.073, 2.519, 7.106], [-2.495, 7.545, 7.19], [-2.548, 2.523, 7.189], [-2.513, 6.199, 8.001], [-2.532, 3.879, 7.999], [-0.001, 3.778, 8.001], [0.023, 6.235, 8.101], [-0.033, 1.313, 8.103], [1.263, 3.378, 8.813], [-3.785, 4.244, 8.814], [-1.266, 4.184, 8.811], [-1.263, 5.834, 8.819], [-1.265, 1.263, 9.046], [1.575, 4.73, 10.356], [-1.585, 2.828, 10.357], [-3.793, 4.591, 10.768], [-1.249, 5.482, 10.771], [-3.772, 2.52, 11.949], [-0.003, 3.774, 12.0], [-2.94, 6.359, 13.252], [-2.097, 3.727, 13.265], [-0.031, 5.871, 13.299], [0.034, 1.679, 13.299], [-3.774, 2.514, 14.611], [0.003, 3.774, 14.584], [-3.81, 4.603, 15.928], [1.694, 4.993, 15.935], [-1.217, 5.463, 15.931], [-1.686, 2.561, 15.936], [0.006, 3.773, 17.25], [-3.772, 2.515, 17.254], [-0.026, 5.86, 18.567], [-2.079, 3.741, 18.579], [0.043, 1.688, 18.57], [-2.946, 6.334, 18.578], [-3.769, 2.512, 19.904], [0.007, 3.773, 19.907]]}, "structure_relaxed_in_r2scan": {"lattice_angstrom": [[2.518, 5.035, 0.0], [-5.035, 2.518, 0.0], [-1.262, -2.519, 33.573]], "species": ["Al", "Al", "Al", "Al", "Cu", "Cu", "Al", "Al", "Al", "Al", "C", "C", "C", "C", "C", "C", "C", "C", "C", "C", "C", "C", "C", "C", "C", "C", "C", "C", "C", "C", "C", "C", "C", "C", "C", "C", "C", "C", "C", "C", "C", "C", "C", "C", "C", "C", "C", "C", "C", "C", "C", "C", "C", "C", "C", "C", "C", "C", "C", "C", "C", "C", "C", "C", "C", "C", "C", "C", "C", "C", "C", "C", "C", "C", "C", "C", "C", "C", "C", "C", "C", "C", "C", "C", "C", "C", "C", "C", "C", "C", "C", "C", "C", "C", "C", "C", "C", "C", "C", "C", "C", "C", "C", "C", "C", "C", "C", "C", "C", "C", "C", "Al", "Al", "Al", "Al", "Cu", "Cu", "Al", "Al", "Al", "Al", "Cu", "Cu", "Al", "Al", "Al", "Al", "Cu", "Cu", "Al", "Al", "Al", "Al", "Cu", "Cu"], "cartesian_positions_angstrom": [[-2.559, 7.12, -12.773], [-2.469, 2.956, -12.772], [-0.437, 5.084, -12.749], [0.442, 2.478, -12.752], [-1.254, 1.262, -11.432], [-2.516, 5.038, -11.381], [-1.878, 2.956, -9.927], [1.882, 4.6, -9.928], [-0.807, 5.605, -9.788], [0.81, 1.95, -9.789], [-3.775, 2.52, -9.305], [1.244, 2.889, -7.971], [-1.244, 4.665, -7.97], [1.276, 4.575, -7.984], [-1.27, 2.978, -7.982], [-3.777, 2.521, -7.916], [-2.518, 5.032, -7.135], [-2.516, 2.583, -7.141], [-0.021, 2.613, -7.141], [-2.518, 7.492, -7.14], [0.025, 4.94, -7.145], [0.028, 6.273, -6.291], [-0.028, 1.28, -6.287], [-2.575, 3.799, -6.202], [-2.469, 6.27, -6.208], [-0.001, 3.778, -6.155], [-1.26, 1.258, -5.373], [-3.808, 3.783, -5.345], [-1.232, 6.289, -5.352], [-1.275, 3.789, -5.319], [1.272, 3.765, -5.318], [-1.267, 2.519, -4.456], [1.267, 5.034, -4.455], [-3.777, 2.516, -4.456], [-1.254, 5.04, -4.442], [1.255, 2.515, -4.44], [0.0, 5.036, -3.561], [-2.518, 2.518, -3.561], [-2.518, 5.036, -3.561], [0.0, 0.0, -3.561], [0.0, 2.518, -3.561], [0.0, 6.294, -2.67], [-2.518, 3.777, -2.67], [-2.518, 6.294, -2.67], [0.0, 1.259, -2.67], [0.0, 3.777, -2.67], [1.259, 3.777, -1.78], [-1.259, 1.259, -1.78], [-1.259, 3.777, -1.78], [-1.259, 6.294, -1.78], [-3.777, 3.777, -1.78], [1.259, 5.036, -0.89], [-1.259, 2.518, -0.89], [-1.259, 5.036, -0.89], [-3.777, 2.518, -0.89], [1.259, 2.518, -0.89], [-2.518, 5.036, 0.0], [0.0, 0.0, 0.0], [0.0, 2.518, 0.0], [0.0, 5.036, 0.0], [-2.518, 2.518, 0.0], [-2.518, 6.294, 0.89], [0.0, 1.259, 0.89], [0.0, 3.777, 0.89], [-2.518, 1.259, 0.89], [-2.518, 3.777, 0.89], [-1.259, 3.777, 1.78], [-1.259, 6.294, 1.78], [-3.777, 3.777, 1.78], [1.259, 3.777, 1.78], [-1.259, 1.259, 1.78], [-1.259, 5.036, 2.67], [-3.777, 2.518, 2.67], [1.259, 2.518, 2.67], [1.259, 5.036, 2.67], [-1.259, 2.518, 2.67], [0.0, 2.518, 3.561], [0.0, 5.036, 3.561], [-2.518, 2.518, 3.561], [-2.518, 5.036, 3.561], [0.0, 0.0, 3.561], [0.0, 3.777, 4.442], [-2.514, 6.296, 4.452], [-2.522, 3.775, 4.452], [-2.519, 1.262, 4.452], [-0.004, 1.257, 4.451], [1.258, 3.784, 5.33], [-1.258, 3.772, 5.33], [-1.249, 6.297, 5.348], [-3.791, 3.774, 5.344], [-1.261, 1.258, 5.343], [1.237, 2.524, 6.2], [-1.24, 5.028, 6.203], [1.285, 5.036, 6.24], [-1.292, 2.518, 6.236], [-3.779, 2.52, 6.271], [-2.52, 5.038, 7.017], [0.064, 5.026, 7.11], [-0.07, 2.528, 7.104], [-2.502, 7.546, 7.184], [-2.538, 2.522, 7.185], [-2.492, 6.205, 7.994], [-2.547, 3.867, 7.988], [-0.004, 3.775, 8.01], [0.028, 6.24, 8.079], [-0.027, 1.313, 8.074], [1.278, 3.371, 8.802], [-3.787, 4.226, 8.803], [-1.284, 4.186, 8.801], [-1.25, 5.848, 8.806], [-1.257, 1.259, 9.015], [1.6, 4.73, 10.342], [-1.601, 2.825, 10.34], [-3.839, 4.593, 10.736], [-1.198, 5.481, 10.738], [-3.776, 2.519, 11.9], [-0.0, 3.778, 11.958], [-2.943, 6.324, 13.159], [-2.092, 3.751, 13.16], [0.003, 5.871, 13.243], [-0.002, 1.684, 13.243], [-3.776, 2.519, 14.447], [0.0, 3.777, 14.47], [-3.763, 4.625, 15.735], [1.675, 5.048, 15.737], [-1.271, 5.447, 15.735], [-1.674, 2.507, 15.737], [0.0, 3.777, 17.011], [-3.776, 2.518, 16.988], [0.002, 5.88, 18.273], [-2.099, 3.774, 18.28], [-0.002, 1.674, 18.273], [-2.936, 6.298, 18.28], [-3.776, 2.519, 19.566], [0.0, 3.777, 19.567]]}}, {"contact_face": "(100)", "contact_strains_percent": [5.5, -6.2], "area_angstrom2": 57.1, "formula": "C201Al39Cu16", "electron_barrier_eV": 4.73, "hole_barrier_eV": 0.57, "interface_energy_J_per_m2": 3.78, "rough_electron_barriers_at_the_semiconductors_upper_and_lower_faces_from_the_field_in_its_middle_eV": [4.64, 4.82], "k_mesh": [4, 4, 1], "largest_force_eV_per_angstrom": 0.34, "relaxation_settled": true, "thickest_mixed_layer_angstrom": 0.0, "contact_atoms": 55, "contact_atoms_over_3.6_angstrom_from_the_semiconductors": 36, "structure_from_the_learned_potential": {"lattice_angstrom": [[-7.553, 0.0, 0.0], [-2.518, -7.553, 0.0], [3.507, -0.708, 34.588]], "species": ["Al", "Al", "Al", "Al", "Cu", "Cu", "Cu", "Cu", "Al", "Al", "Al", "Al", "Al", "Al", "Al", "C", "C", "C", "C", "C", "C", "C", "C", "C", "C", "C", "C", "C", "C", "C", "C", "C", "C", "C", "C", "C", "C", "C", "C", "C", "C", "C", "C", "C", "C", "C", "C", "C", "C", "C", "C", "C", "C", "C", "C", "C", "C", "C", "C", "C", "C", "C", "C", "C", "C", "C", "C", "C", "C", "C", "C", "C", "C", "C", "C", "C", "C", "C", "C", "C", "C", "C", "C", "C", "C", "C", "C", "C", "C", "C", "C", "C", "C", "C", "C", "C", "C", "C", "C", "C", "C", "C", "C", "C", "C", "C", "C", "C", "C", "C", "C", "C", "C", "C", "C", "C", "C", "C", "C", "C", "C", "C", "C", "C", "C", "C", "C", "C", "C", "C", "C", "C", "C", "C", "C", "C", "C", "C", "C", "C", "C", "C", "C", "C", "C", "C", "C", "C", "C", "C", "C", "C", "C", "C", "C", "C", "C", "C", "C", "C", "C", "C", "C", "C", "C", "C", "C", "C", "C", "C", "C", "C", "C", "C", "C", "C", "C", "C", "C", "C", "C", "C", "C", "C", "C", "C", "C", "C", "C", "C", "C", "C", "C", "C", "C", "C", "C", "C", "C", "C", "C", "C", "C", "C", "C", "C", "C", "C", "C", "C", "C", "C", "C", "C", "C", "C", "Al", "Al", "Al", "Al", "Al", "Al", "Al", "Al", "Cu", "Cu", "Cu", "Cu", "Al", "Al", "Al", "Al", "Al", "Al", "Al", "Al", "Cu", "Cu", "Cu", "Cu", "Al", "Al", "Al", "Al", "Al", "Al", "Al", "Al", "Cu", "Cu", "Cu", "Cu", "Al", "Al", "Al", "Al"], "cartesian_positions_angstrom": [[-3.363, -2.458, -14.099], [-6.269, -1.822, -14.075], [-3.637, -5.449, -14.023], [-8.54, -6.403, -13.994], [-7.291, -4.079, -13.308], [-1.75, -0.074, -13.177], [-6.125, -6.125, -13.153], [-1.194, -2.337, -13.098], [-5.065, -3.707, -12.495], [-5.03, -0.64, -11.948], [-7.908, -5.544, -11.528], [-2.515, -7.274, -11.352], [-7.242, -2.838, -11.151], [-2.836, -2.82, -11.144], [-5.209, -7.15, -11.08], [-5.03, -2.948, -10.678], [-5.022, -1.493, -9.956], [-7.534, -1.268, -9.928], [-2.538, -1.234, -9.904], [-5.035, -5.779, -9.708], [-2.508, -5.831, -9.715], [-2.516, -4.221, -9.702], [-7.555, -4.212, -9.657], [-7.545, -5.839, -9.638], [-5.034, -4.096, -9.619], [-1.256, -1.252, -9.056], [-6.294, -1.291, -9.049], [-3.764, -1.3, -9.032], [-3.779, -6.162, -8.889], [-6.29, -6.171, -8.867], [-8.807, -6.194, -8.874], [-8.822, -3.877, -8.859], [-3.756, -3.877, -8.815], [-6.305, -3.876, -8.801], [-3.776, -7.52, -8.093], [-6.306, -7.544, -8.092], [-8.796, -7.544, -8.095], [-1.259, -2.534, -8.07], [-6.306, -2.54, -8.038], [-3.762, -2.54, -8.039], [-8.825, -5.04, -7.873], [-3.77, -5.034, -7.87], [-6.299, -5.037, -7.852], [0.004, 0.002, -7.184], [-7.55, -7.541, -7.172], [-5.036, -7.546, -7.181], [-5.033, -2.521, -7.142], [-7.562, -2.523, -7.149], [-2.51, -2.521, -7.15], [-7.564, -5.044, -7.026], [-2.52, -5.039, -7.027], [-5.036, -5.04, -7.025], [-5.03, -1.249, -6.267], [-7.556, -1.256, -6.27], [-2.52, -1.253, -6.272], [-7.562, -6.311, -6.201], [-2.515, -6.317, -6.214], [-7.555, -3.77, -6.202], [-5.034, -6.312, -6.206], [-5.033, -3.766, -6.197], [-2.513, -3.762, -6.197], [-1.262, -1.255, -5.366], [-3.775, -1.249, -5.358], [-6.292, -1.256, -5.365], [-6.296, -6.316, -5.326], [-1.255, -3.762, -5.319], [-6.293, -3.761, -5.318], [-3.771, -6.314, -5.321], [-8.821, -6.314, -5.319], [-3.776, -3.755, -5.314], [-1.261, -2.511, -4.45], [-3.775, -2.502, -4.447], [-6.294, -2.508, -4.45], [-8.812, -5.034, -4.442], [-3.776, -0.004, -4.443], [-6.296, -0.01, -4.448], [-6.295, -5.039, -4.446], [-1.258, -0.011, -4.448], [-3.776, -5.033, -4.443], [-2.518, -5.036, -3.561], [-2.518, -2.518, -3.561], [-7.553, -5.036, -3.561], [-7.553, -2.518, -3.561], [-7.553, 0.0, -3.561], [-5.036, -5.036, -3.561], [-5.036, -2.518, -3.561], [-5.036, 0.0, -3.561], [-2.518, 0.0, -3.561], [-2.518, -3.777, -2.67], [-2.518, -1.259, -2.67], [-7.553, -3.777, -2.67], [-7.553, -1.259, -2.67], [-2.518, -6.294, -2.67], [-5.036, -3.777, -2.67], [-5.036, -1.259, -2.67], [-7.553, -6.294, -2.67], [-5.036, -6.294, -2.67], [-8.812, -6.294, -1.78], [-1.259, -3.777, -1.78], [-6.294, -6.294, -1.78], [-6.294, -3.777, -1.78], [-6.294, -1.259, -1.78], [-3.777, -6.294, -1.78], [-3.777, -3.777, -1.78], [-3.777, -1.259, -1.78], [-1.259, -1.259, -1.78], [-8.812, -5.036, -0.89], [-1.259, -2.518, -0.89], [-6.294, -5.036, -0.89], [-6.294, -2.518, -0.89], [-6.294, 0.0, -0.89], [-3.777, -5.036, -0.89], [-3.777, -2.518, -0.89], [-3.777, 0.0, -0.89], [-1.259, 0.0, -0.89], [-7.553, -7.553, 0.0], [-7.553, -5.036, 0.0], [-5.036, -7.553, 0.0], [-5.036, -5.036, 0.0], [-5.036, -2.518, 0.0], [-2.518, -7.553, 0.0], [-2.518, -5.036, 0.0], [-2.518, -2.518, 0.0], [-7.553, -2.518, 0.0], [-7.553, -6.294, 0.89], [-7.553, -3.777, 0.89], [-5.036, -6.294, 0.89], [-5.036, -3.777, 0.89], [-5.036, -1.259, 0.89], [-2.518, -6.294, 0.89], [-2.518, -3.777, 0.89], [-2.518, -1.259, 0.89], [-7.553, -1.259, 0.89], [-3.777, -1.259, 1.78], [-6.294, -6.294, 1.78], [-1.259, -1.259, 1.78], [-3.777, -6.294, 1.78], [-3.777, -3.777, 1.78], [-6.294, -1.259, 1.78], [-8.812, -6.294, 1.78], [-8.812, -3.777, 1.78], [-6.294, -3.777, 1.78], [-6.294, -7.553, 2.67], [-6.294, -5.036, 2.67], [-3.777, -7.553, 2.67], [-3.777, -5.036, 2.67], [-3.777, -2.518, 2.67], [-8.812, -7.553, 2.67], [-8.812, -5.036, 2.67], [-1.259, -2.518, 2.67], [-6.294, -2.518, 2.67], [-2.518, -2.518, 3.561], [-2.518, 0.0, 3.561], [-7.553, -2.518, 3.561], [-2.518, -7.553, 3.561], [-2.518, -5.036, 3.561], [-5.036, -2.518, 3.561], [-7.553, -7.553, 3.561], [-7.553, -5.036, 3.561], [-5.036, -5.036, 3.561], [-7.551, -3.789, 4.436], [-7.556, -1.242, 4.438], [-2.518, -3.795, 4.437], [-2.515, -1.243, 4.433], [-5.035, -3.792, 4.432], [-5.036, -1.241, 4.437], [-5.034, -6.296, 4.466], [-7.555, -6.299, 4.467], [-2.524, -6.294, 4.475], [-6.293, -3.787, 5.313], [-8.81, -3.791, 5.315], [-3.77, -1.248, 5.312], [-6.298, -1.247, 5.315], [-1.263, -1.246, 5.318], [-3.778, -3.786, 5.314], [-8.81, -6.295, 5.372], [-6.294, -6.297, 5.368], [-3.787, -6.294, 5.38], [-6.29, -2.517, 6.14], [-3.774, -2.514, 6.144], [-1.262, -2.519, 6.148], [-8.811, -5.034, 6.265], [-1.272, -0.006, 6.273], [-6.302, -5.036, 6.262], [-8.817, -7.556, 6.269], [-3.778, -5.029, 6.272], [-3.772, -0.004, 6.269], [-5.035, -2.519, 6.979], [-7.543, -2.518, 6.976], [-2.523, -2.512, 6.992], [-5.059, -5.02, 7.168], [-2.499, -5.03, 7.171], [-5.02, -0.022, 7.167], [-0.034, -0.014, 7.174], [-7.559, -5.021, 7.186], [-2.515, -0.01, 7.206], [-2.507, -3.683, 7.926], [-7.562, -1.363, 7.93], [-5.016, -1.375, 7.947], [-5.058, -3.668, 7.944], [-7.554, -3.661, 7.98], [-2.517, -1.374, 8.012], [-7.556, -6.308, 8.146], [-2.528, -6.301, 8.158], [-5.056, -6.267, 8.17], [-3.785, -3.454, 8.75], [-6.289, -1.558, 8.762], [-1.265, -3.347, 8.778], [-1.241, -1.729, 8.797], [-3.78, -1.754, 8.839], [-6.293, -3.297, 8.825], [-8.836, -6.465, 9.04], [-6.306, -6.294, 9.022], [-3.78, -6.094, 9.054], [-6.276, -0.351, 9.798], [-3.772, -4.604, 9.845], [-4.081, -0.344, 10.224], [-6.069, -4.706, 10.257], [-1.611, -4.604, 10.3], [-0.715, -0.965, 10.526], [-4.021, -6.168, 11.269], [-8.732, -7.072, 11.59], [-3.744, -3.307, 11.582], [-6.451, -2.634, 11.964], [-2.542, -1.0, 12.204], [-7.641, -4.842, 12.21], [-1.358, -2.948, 12.37], [-6.311, -6.683, 12.429], [-2.435, -5.14, 13.308], [-0.256, -0.724, 13.404], [-4.797, -1.211, 13.457], [-5.278, -4.614, 13.428], [-4.95, -7.07, 14.527], [-7.461, -3.245, 14.514], [-7.755, -6.288, 14.496], [-2.687, -2.591, 14.5], [-5.077, -2.9, 15.357], [-2.571, -6.681, 15.348], [-6.329, -1.002, 15.5], [-3.813, -4.787, 15.464], [-1.141, -1.341, 16.351], [-6.17, -5.114, 16.34], [-3.981, -0.694, 16.375], [-1.468, -4.463, 16.343], [-3.658, -3.203, 17.495], [-8.691, -6.966, 17.496], [-6.494, -2.612, 17.484], [-3.978, -6.384, 17.483], [-6.317, -6.66, 18.434], [-1.273, -2.87, 18.416], [-7.615, -4.793, 18.405], [-2.547, -1.005, 18.471], [-2.406, -5.101, 19.264], [-4.905, -1.34, 19.261], [-5.263, -4.496, 19.331], [-0.124, -0.67, 19.365]]}, "structure_relaxed_in_r2scan": {"lattice_angstrom": [[-7.553, 0.0, 0.0], [-2.518, -7.553, 0.0], [3.476, -0.522, 34.547]], "species": ["Al", "Al", "Al", "Al", "Cu", "Cu", "Cu", "Cu", "Al", "Al", "Al", "Al", "Al", "Al", "Al", "C", "C", "C", "C", "C", "C", "C", "C", "C", "C", "C", "C", "C", "C", "C", "C", "C", "C", "C", "C", "C", "C", "C", "C", "C", "C", "C", "C", "C", "C", "C", "C", "C", "C", "C", "C", "C", "C", "C", "C", "C", "C", "C", "C", "C", "C", "C", "C", "C", "C", "C", "C", "C", "C", "C", "C", "C", "C", "C", "C", "C", "C", "C", "C", "C", "C", "C", "C", "C", "C", "C", "C", "C", "C", "C", "C", "C", "C", "C", "C", "C", "C", "C", "C", "C", "C", "C", "C", "C", "C", "C", "C", "C", "C", "C", "C", "C", "C", "C", "C", "C", "C", "C", "C", "C", "C", "C", "C", "C", "C", "C", "C", "C", "C", "C", "C", "C", "C", "C", "C", "C", "C", "C", "C", "C", "C", "C", "C", "C", "C", "C", "C", "C", "C", "C", "C", "C", "C", "C", "C", "C", "C", "C", "C", "C", "C", "C", "C", "C", "C", "C", "C", "C", "C", "C", "C", "C", "C", "C", "C", "C", "C", "C", "C", "C", "C", "C", "C", "C", "C", "C", "C", "C", "C", "C", "C", "C", "C", "C", "C", "C", "C", "C", "C", "C", "C", "C", "C", "C", "C", "C", "C", "C", "C", "C", "C", "C", "C", "C", "C", "C", "Al", "Al", "Al", "Al", "Al", "Al", "Al", "Al", "Cu", "Cu", "Cu", "Cu", "Al", "Al", "Al", "Al", "Al", "Al", "Al", "Al", "Cu", "Cu", "Cu", "Cu", "Al", "Al", "Al", "Al", "Al", "Al", "Al", "Al", "Cu", "Cu", "Cu", "Cu", "Al", "Al", "Al", "Al"], "cartesian_positions_angstrom": [[-3.334, -2.534, -14.052], [-6.219, -1.845, -14.009], [-3.618, -5.56, -13.961], [-8.497, -6.391, -13.95], [-7.291, -4.092, -13.34], [-1.979, -0.188, -13.23], [-6.104, -6.074, -13.15], [-1.099, -2.285, -13.152], [-5.032, -3.778, -12.449], [-5.016, -0.627, -11.865], [-7.915, -5.421, -11.5], [-2.527, -7.245, -11.286], [-7.207, -2.805, -11.122], [-2.769, -2.813, -11.14], [-5.217, -7.15, -11.056], [-5.039, -2.931, -10.665], [-5.031, -1.483, -9.921], [-7.544, -1.255, -9.92], [-2.539, -1.249, -9.904], [-5.032, -5.761, -9.719], [-2.512, -5.83, -9.732], [-2.516, -4.218, -9.72], [-7.55, -4.207, -9.668], [-7.553, -5.855, -9.645], [-5.033, -4.088, -9.616], [-1.263, -1.253, -9.058], [-6.296, -1.284, -9.038], [-3.775, -1.287, -9.02], [-3.778, -6.165, -8.9], [-6.292, -6.177, -8.883], [-8.817, -6.196, -8.884], [-8.819, -3.873, -8.879], [-3.76, -3.87, -8.827], [-6.296, -3.874, -8.814], [-3.778, -7.52, -8.108], [-6.308, -7.536, -8.098], [-8.798, -7.539, -8.109], [-1.262, -2.533, -8.092], [-6.305, -2.542, -8.06], [-3.767, -2.541, -8.059], [-8.821, -5.034, -7.889], [-3.765, -5.035, -7.883], [-6.296, -5.038, -7.869], [0.005, 0.001, -7.193], [-7.557, -7.55, -7.176], [-5.038, -7.552, -7.192], [-5.035, -2.524, -7.157], [-7.56, -2.518, -7.17], [-2.514, -2.519, -7.167], [-7.56, -5.037, -7.04], [-2.516, -5.035, -7.04], [-5.032, -5.038, -7.041], [-5.035, -1.261, -6.272], [-7.56, -1.258, -6.279], [-2.512, -1.256, -6.281], [-7.556, -6.313, -6.216], [-2.519, -6.313, -6.223], [-7.558, -3.758, -6.212], [-5.037, -6.314, -6.223], [-5.034, -3.764, -6.206], [-2.511, -3.758, -6.21], [-1.26, -1.253, -5.366], [-3.772, -1.256, -5.372], [-6.297, -1.254, -5.37], [-6.295, -6.313, -5.337], [-1.258, -3.764, -5.329], [-6.296, -3.762, -5.33], [-3.779, -6.313, -5.339], [-8.815, -6.314, -5.338], [-3.773, -3.761, -5.332], [-1.258, -2.512, -4.455], [-3.776, -2.509, -4.456], [-6.297, -2.509, -4.456], [-8.813, -5.039, -4.451], [-3.777, -0.007, -4.456], [-6.294, -0.005, -4.455], [-6.294, -5.039, -4.452], [-1.259, -0.003, -4.454], [-3.776, -5.037, -4.452], [-2.518, -5.036, -3.561], [-2.518, -2.518, -3.561], [-7.553, -5.036, -3.561], [-7.553, -2.518, -3.561], [-7.553, 0.0, -3.561], [-5.036, -5.036, -3.561], [-5.036, -2.518, -3.561], [-5.036, 0.0, -3.561], [-2.518, 0.0, -3.561], [-2.518, -3.777, -2.67], [-2.518, -1.259, -2.67], [-7.553, -3.777, -2.67], [-7.553, -1.259, -2.67], [-2.518, -6.294, -2.67], [-5.036, -3.777, -2.67], [-5.036, -1.259, -2.67], [-7.553, -6.294, -2.67], [-5.036, -6.294, -2.67], [-8.812, -6.294, -1.78], [-1.259, -3.777, -1.78], [-6.294, -6.294, -1.78], [-6.294, -3.777, -1.78], [-6.294, -1.259, -1.78], [-3.777, -6.294, -1.78], [-3.777, -3.777, -1.78], [-3.777, -1.259, -1.78], [-1.259, -1.259, -1.78], [-8.812, -5.036, -0.89], [-1.259, -2.518, -0.89], [-6.294, -5.036, -0.89], [-6.294, -2.518, -0.89], [-6.294, 0.0, -0.89], [-3.777, -5.036, -0.89], [-3.777, -2.518, -0.89], [-3.777, 0.0, -0.89], [-1.259, 0.0, -0.89], [-7.553, -7.553, 0.0], [-7.553, -5.036, 0.0], [-5.036, -7.553, 0.0], [-5.036, -5.036, 0.0], [-5.036, -2.518, 0.0], [-2.518, -7.553, 0.0], [-2.518, -5.036, 0.0], [-2.518, -2.518, 0.0], [-7.553, -2.518, 0.0], [-7.553, -6.294, 0.89], [-7.553, -3.777, 0.89], [-5.036, -6.294, 0.89], [-5.036, -3.777, 0.89], [-5.036, -1.259, 0.89], [-2.518, -6.294, 0.89], [-2.518, -3.777, 0.89], [-2.518, -1.259, 0.89], [-7.553, -1.259, 0.89], [-3.777, -1.259, 1.78], [-6.294, -6.294, 1.78], [-1.259, -1.259, 1.78], [-3.777, -6.294, 1.78], [-3.777, -3.777, 1.78], [-6.294, -1.259, 1.78], [-8.812, -6.294, 1.78], [-8.812, -3.777, 1.78], [-6.294, -3.777, 1.78], [-6.294, -7.553, 2.67], [-6.294, -5.036, 2.67], [-3.777, -7.553, 2.67], [-3.777, -5.036, 2.67], [-3.777, -2.518, 2.67], [-8.812, -7.553, 2.67], [-8.812, -5.036, 2.67], [-1.259, -2.518, 2.67], [-6.294, -2.518, 2.67], [-2.518, -2.518, 3.561], [-2.518, 0.0, 3.561], [-7.553, -2.518, 3.561], [-2.518, -7.553, 3.561], [-2.518, -5.036, 3.561], [-5.036, -2.518, 3.561], [-7.553, -7.553, 3.561], [-7.553, -5.036, 3.561], [-5.036, -5.036, 3.561], [-7.554, -3.791, 4.442], [-7.554, -1.244, 4.443], [-2.519, -3.793, 4.446], [-2.519, -1.244, 4.444], [-5.035, -3.794, 4.445], [-5.032, -1.242, 4.444], [-5.042, -6.293, 4.478], [-7.546, -6.297, 4.48], [-2.52, -6.294, 4.481], [-6.297, -3.796, 5.327], [-8.811, -3.787, 5.325], [-3.774, -1.242, 5.329], [-6.295, -1.243, 5.32], [-1.26, -1.243, 5.325], [-3.777, -3.792, 5.328], [-8.807, -6.291, 5.385], [-6.292, -6.298, 5.394], [-3.787, -6.296, 5.386], [-6.294, -2.517, 6.148], [-3.774, -2.516, 6.152], [-1.258, -2.515, 6.151], [-8.807, -5.024, 6.281], [-1.263, -0.008, 6.284], [-6.3, -5.038, 6.288], [-8.815, -7.558, 6.276], [-3.779, -5.034, 6.282], [-3.771, -0.005, 6.293], [-5.036, -2.515, 6.992], [-7.546, -2.515, 6.991], [-2.52, -2.514, 6.995], [-5.049, -5.015, 7.192], [-2.504, -5.015, 7.186], [-5.027, -0.023, 7.184], [-0.02, -0.017, 7.19], [-7.555, -5.012, 7.216], [-2.509, -0.019, 7.223], [-2.509, -3.679, 7.941], [-7.559, -1.356, 7.943], [-5.02, -1.367, 7.964], [-5.053, -3.668, 7.964], [-7.549, -3.652, 8.007], [-2.518, -1.379, 8.021], [-7.547, -6.306, 8.139], [-2.527, -6.291, 8.145], [-5.044, -6.281, 8.161], [-3.784, -3.467, 8.754], [-6.286, -1.549, 8.767], [-1.263, -3.334, 8.803], [-1.25, -1.723, 8.809], [-3.781, -1.758, 8.857], [-6.288, -3.275, 8.855], [-8.821, -6.444, 9.022], [-6.301, -6.3, 9.017], [-3.774, -6.129, 9.046], [-6.281, -0.324, 9.813], [-3.77, -4.64, 9.839], [-4.068, -0.329, 10.227], [-6.069, -4.741, 10.232], [-1.585, -4.632, 10.248], [-0.786, -0.654, 10.364], [-3.972, -5.986, 11.392], [-8.697, -6.951, 11.595], [-3.686, -3.087, 11.409], [-6.464, -2.501, 11.739], [-2.536, -0.832, 12.234], [-7.637, -4.681, 12.273], [-1.324, -2.756, 12.299], [-6.283, -6.495, 12.406], [-2.389, -4.906, 13.298], [-0.257, -0.596, 13.338], [-4.832, -1.094, 13.33], [-5.205, -4.398, 13.318], [-4.951, -6.902, 14.497], [-7.46, -3.122, 14.433], [-7.741, -6.156, 14.466], [-2.667, -2.372, 14.435], [-5.067, -2.737, 15.278], [-2.557, -6.519, 15.307], [-6.335, -0.855, 15.458], [-3.812, -4.628, 15.456], [-1.15, -1.187, 16.35], [-6.18, -4.96, 16.331], [-3.98, -0.53, 16.367], [-1.444, -4.284, 16.321], [-3.632, -3.04, 17.462], [-8.694, -6.817, 17.465], [-6.492, -2.445, 17.445], [-3.987, -6.228, 17.463], [-6.346, -6.529, 18.465], [-1.267, -2.719, 18.408], [-7.606, -4.637, 18.413], [-2.536, -0.844, 18.498], [-2.389, -4.964, 19.282], [-4.9, -1.22, 19.283], [-5.253, -4.322, 19.279], [-0.156, -0.504, 19.369]]}}], "notes_on_the_results": {"notes": ["the chemical potentials given are in the middle of the range that the two crystals allow; the search could add or remove atoms at those, as if from a reservoir, and the interface energy includes what that gained; had the two crystals been their only source, with pure elements left over, the same cells would give about 3.7 J/m², or less if those elements reacted in turn", "at hole barriers under 0.59 eV the Fermi level is inside r²SCAN's own valence band, whose holes may hold the barrier up"]}, "run_times": ["structure search with the learned potential PET-MAD, 4 runs (135 to 256 atoms): 831 to 1,487 s each on 16 vCPUs (AMD EPYC, Intel Xeon).", "r²SCAN relaxation in our DFT code, 4 runs (135 to 256 atoms): 170 to 957 s each on 16 vCPUs (AMD EPYC).", "r²SCAN single point in our DFT code (197 atoms): 584 s on 16 vCPUs (AMD EPYC).", "r²SCAN single point in our DFT code, 3 runs (135 to 256 atoms): 97 to 166 s each on 16 vCPUs (AMD EPYC, Intel Xeon)."]}